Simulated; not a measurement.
{"formula": "Cs2Ce2PuS6", "space_group": "C2/m", "property": "electric field gradients and quadrupole couplings", "method": {"name": "r²SCAN+rVV10", "program": "dft", "known_error": "In our tests on 74 crystals, none a known magnet or with a U, 83 quadrupole couplings lay typically 10% from the measured ones, but small ones can be far off, and in four salts with nearly degenerate d orbitals Fe's Mössbauer splittings were mostly 1.6 to 3 times too large."}, "notes": ["Spin–orbit coupling is left out, which can move the gradients at and beside Ce and Pu. In our tests it moved some heavy elements' by next to nothing, and Bi's in Bi₂Se₃ by over half.", "The gradients are those of the magnetic state, whose order, uneven filling of the orbitals or slight distortion can give a site a gradient or an asymmetry that the structure's symmetry forbids.", "The remaining notes are on the crystal's structure and ground state.", "r²SCAN leaves the 4f electron of trivalent Ce at the Fermi level, which can make an insulator a metal. A partly filled 4f shell has several states in r²SCAN, and a calculation can end in one that is up to 0.1 eV per atom above the lowest.", "A partly filled 5f shell has several states in r²SCAN, and a calculation can end in one that is up to 0.1 eV per atom above the lowest, with another gap and another ranking of the magnetic orders.", "r²SCAN+rVV10 can give a metal moments that are too large, or that the real one lacks, and can choose the wrong order."], "caution": "Some of these results are doubtful; see the notes after them.", "structure": {"cell": {"a": 7.16, "b": 12.441, "c": 8.462, "beta": 106.45}, "sites": [["Cs", "4g", 0, 0.1667, 0], ["Ce", "4h", 0, 0.3339, 0.5], ["Pu", "2c", 0, 0, 0.5], ["S", "4i", 0.2707, 0, 0.3212], ["S", "8j", 0.2244, 0.1674, 0.6788]], "relaxed_in": "r²SCAN+rVV10", "starting_structure": "a calculated one from the Alexandria database"}, "values": {"sites": null}, "ground_state": {"method": "r²SCAN+rVV10", "program": "dft", "energy_above_hull_meV_per_atom": 12, "magnetic_order": "ferromagnetic", "kind_of_order_is_decided_in_this_method": false}, "notes_on_the_results": {"notes": ["The gradients are for atoms at rest. Vzz is the tensor's principal value of largest size, in 10²¹ V/m², and η its asymmetry. C_Q is the size of eQVzz/h, for ³³S, which has spin 3/2 and Q = −69.4 mb (Stone, IAEA, INDC(NDS)-0833, 2021). A site's number counts its element's sites in the structure's order. None is given as a value, since a gradient at S didn't settle.", "The gradient at S1 didn't settle, since its Vzz of about −0.49 changes by 0.49 on a coarser mesh of k-points.", "The gradient at S2 didn't settle, since its Vzz of about +0.95 changes by 0.53 on a coarser mesh of k-points.", "Vzz at other sites: Cs −12.0, Ce +7.35, Pu −20.6. Vzz at Ce and Pu is unsure, since the f shell may be partly filled, and this calculation can't be relied on for which of its orbitals are filled.", "At another element's site that isn't called unsure, a coarser mesh of k-points may change the gradient by up to a quarter, or by 0.04 × 10²¹ V/m² where it is small.", "The remaining notes are on the crystal's structure and ground state.", "The ground state's moments on plutonium are the spins alone, without the orbital moments that spin–orbit coupling brings. The real moments on plutonium, and their order, may be quite different, or they may vanish.", "The magnetic order is undecided, since the lowest states are too close to rank with confidence.", "The ground state's Fermi level lies less than 0.1 eV below a gap of about 0.6 eV, with 1 hole between them for every 11 atoms. r²SCAN puts the filled 5f levels of plutonium too high and the empty ones too low, which can close a gap, and then makes its magnetic order unreliable."]}, "run_times": {"this_property": ["r²SCAN+rVV10 single point with electric field gradients, 2 runs (11 atoms, spin-polarised): 3.0 min (240 k-points) and 35 min (567 k-points) on 16 vCPUs (Intel Xeon)."]}}